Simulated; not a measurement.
{"formula": "LiMnGeO4", "space_group": "Imma", "property": "relaxed structure and formation energy", "method": {"name": "r²SCAN+U (U = 1.7 eV on Mn)", "program": "dft", "known_error": "On oxides and halides with a U in our tests, it missed measured formation enthalpies by 0.03 eV per atom and volumes by 1% on average. Its competing phases and elements may have used any of our builds. Put on one zero, their energies agreed within 0.13 meV per atom in nine of ten, but about one magnetic run in fifty ended in another state."}, "notes": ["A learned potential took the relaxation's first steps, and DFT finished it. No distortion of lower symmetry was looked for, except any that an order of spins or orbitals brings, so the crystal may be unstable against one.", "The hull is built from a list of measured and predicted phases of these elements, in the same method. Most of those were relaxed by a learned potential and then loosely by DFT, which in a few left the potential's cell as it was.", "The energies of the metals with a U, and of O₂, F₂ and Cl₂, each have a shift that is fitted to measured formation enthalpies.", "A label such as O1 counts that element's sites, in the structure's order.", "The formation energy is relative to bcc Li, Mn's fitted energy, diamond Ge and O₂'s fitted energy.", "Our list of phases has no other structure of this formula, so none was compared.", "In our tests on oxides, the gap in r²SCAN with a U missed measured ones by 0.5 eV on average, and was about as often too wide as too narrow.", "r²SCAN+U can choose the wrong magnetic order, or give one to a crystal that really has none."], "caution": "Some of these results are doubtful; see the notes after them.", "values": {"formation_energy_eV_per_atom": -2.086, "energy_above_hull_meV_per_atom": 0, "band_gap_eV": 1.39, "gap_is_direct": false, "least_direct_gap_eV": 1.55, "density_g_per_cm3": 4.64, "volume_Å3_per_atom": 10.14, "magnetic_order": "antiferromagnetic", "kind_of_order_is_decided_in_this_method": true, "net_moment_μB_per_formula_unit": 0.0, "dimensions_of_bonding": 3, "is_polar": false, "nearest_neighbours_Å": {"Ge–O": 1.9, "Mn–O": 1.94, "Li–O": 1.98}, "neighbours": {"Li": "4 O (2 at 1.98 and 2 at 1.99 Å) [LiO₄ tetrahedron, angles 102 to 112°]", "Mn": "6 O (4 at 1.94 and 2 at 2.22 Å) [MnO₆ octahedron, uneven bonds, angles 79 to 101°]", "Ge": "6 O (4 at 1.90 and 2 at 1.95 Å) [GeO₆ octahedron, angles 84 to 96°]", "O1": "2 Ge at 1.90 Å, 1 Li at 1.99 Å and 1 Mn at 2.22 Å", "O2": "2 Mn at 1.94 Å, 1 Ge at 1.95 Å and 1 Li at 1.98 Å"}, "shortest_distances_of_other_pairs_Å": {"Ge–Ge": 2.82, "Mn–Mn": 2.87, "Mn–Ge": 2.98, "Li–Mn": 3.32, "Li–Ge": 3.41, "Li–Li": 3.5}, "lowest_mixture_of_other_formulas": [{"formula": "Li2MnGe3O8", "space_group": "P2_13", "share_of_atoms": 0.622, "formation_energy_eV_per_atom": -2.082, "structure_is_by_analogy": true}, {"formula": "Li5Mn7O16", "space_group": "Pnnm", "share_of_atoms": 0.216, "formation_energy_eV_per_atom": -2.078, "structure_is_from": "the Materials Project"}, {"formula": "Mn7GeO12", "space_group": "I4_1/acd", "share_of_atoms": 0.116, "formation_energy_eV_per_atom": -2.026, "structure_is_from": "the Materials Project"}, {"formula": "Li4MnGeO6", "space_group": "C2", "share_of_atoms": 0.046, "formation_energy_eV_per_atom": -2.202, "structure_is_from": "OQMD"}], "energy_above_that_mixture_meV_per_atom": -5}, "structure": {"cell": {"a": 5.649, "b": 5.732, "c": 8.77}, "sites": [["Li", "4e", 0, 0.25, 0.6145], ["Mn", "4a", 0, 0, 0], ["Ge", "4c", 0.25, 0.25, 0.25], ["O", "8h", 0, 0.0295, 0.2519], ["O", "8i", 0.2277, 0.25, 0.0283]], "relaxed_in": "r²SCAN+U (U = 1.7 eV on Mn)", "before_relaxation": {"source": "a guess, made by putting other elements into another crystal's structure, and relaxing or resizing it with learned potentials", "space_group": "Imma", "cell": {"a": 5.634, "b": 5.742, "c": 8.751}, "sites": [["Li", "4e", 0, 0.25, 0.6142], ["Mn", "4a", 0, 0, 0], ["Ge", "4c", 0.25, 0.25, 0.25], ["O", "8h", 0, 0.0294, 0.2521], ["O", "8i", 0.227, 0.25, 0.0275]]}}, "notes_on_the_results": {"notes": ["Through its 4 O, Li shares corners with 6 Mn and 6 Ge. Through its 6 O, Mn shares edges with 2 Mn and 4 Ge, and corners with 6 Li. Through its 6 O, Ge shares edges with 4 Mn and 2 Ge, and corners with 6 Li.", "The relaxed crystal is itself among the listed phases, one built by analogy with a form of LiCrGeO₄.", "Occupations of the d shells' natural orbitals, out of 1 for each spin, with U = 1.7 eV on Mn: Mn, majority 1.00 × 3, 0.98, 0.46 and minority 0.25, 0.16, 0.09, 0.05, 0.04.", "The electrons with a U may settle in several states, and this is the lowest that a search found in this cell.", "The band gap is indirect, from the zone-boundary point k = (0, 0.5, 0.5) to a point near k = (0.5, 0.5, 0.5). The least direct gap lies at a point near k = (0.33, 0.5, 0.5). Here k is in the reciprocal axes of the conventional cell."]}, "run_times": {"relaxation_and_ground_state": ["The learned potential PET-OMat, first guess at the structure, which DFT may not use (14 atoms): 11 s on 4 vCPUs (AMD EPYC).", "r²SCAN+U single point, 14 runs (spin-polarised): from 9 s (14 atoms, 48 k-points, light settings) to 29 s (28 atoms, 24 k-points, light settings) on 4 vCPUs (Intel Xeon), summing to 4.3 min.", "r²SCAN+U single point, 2 runs (14 atoms, 300 k-points, spin-polarised): 11 to 12 s each on 16 vCPUs (Intel Xeon).", "r²SCAN+U search for the lowest filling of the orbitals, 2 runs (14 atoms, 16 k-points, spin-polarised, light settings): 10 to 25 s each on 4 vCPUs (Intel Xeon).", "r²SCAN+U relaxation, 2 runs (14 atoms, spin-polarised, 6 steps): 10 s (72 k-points) and 25 s (300 k-points) on 16 vCPUs (Intel Xeon).", "r²SCAN+U single point with band energies, 2 runs (14 atoms, 300 k-points, spin-polarised): 14 s (bands at 39 k-points) and 27 s (bands at 114 k-points) on 16 vCPUs (Intel Xeon).", "Together these used 47 vCPU-minutes."]}}